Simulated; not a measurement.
{"material": "amorphous SiO₂/largely crystalline HfO₂ with an oxide layer of 75% Al and 25% Ac", "family": "dipole layers between amorphous silica and largely crystalline hafnia", "design": {"dopant": "Ac", "codopant": "Al", "share": 75}, "added_cations_1e14_per_cm2": {"Ac": 1.81, "Al": 5.44}, "method": "Learned potentials made this structure. NEP89 quenched the two films, and PET-MAD relaxed them, and then, with every mass set to 25 u, melted the middle of the stack at 5000 K, held it at 3200 K for 4.5 ps, cooled it to 1400 K in 9 ps and then to 100 K, and relaxed it. r²SCAN at 500 eV (PAW, Γ point, dipole correction) then relaxed it for up to 12 steps, towards 0.12 eV/Å. Atoms tagged 0 stayed where the potentials put them, and those tagged 2 moved as one body. The undoped stacks' and crystalline oxides' values were calculated beforehand in the DFT code, with the same PAW files. A threshold shift is the vacuum step of a blank, which is the same stack with a layer of HfO₂, less this stack's.", "check_against_measurements": "This method missed its check: for six elements, differences between mean shifts were 0.32 V off, where 0.25 was allowed and predicting no change gives 0.44. That supports a large change's direction, and not its size. The other quantities are unchecked. No measured shift was compared for Ac. Measured with Al alone, in other stacks: +40 mV for each 10¹⁴/cm² (Suarez-Segovia et al., IEEE Electron Device Letters), and +0.12 V for 0.56 nm of its oxide (Zheng et al., IEEE Transactions on Electron Devices, 2022).", "limits": "There is no silicon channel, gate metal or fixed charge, and the layer was put at the interface by hand. The potentials have no explicit long-range electrostatics. PET-MAD's energies favour large dipoles more than r²SCAN's do, so it probably exaggerates differences between layers. The slab's free faces can set its gap. The melt's height is fixed by an assumed volume for each oxide, which the added thickness mostly repeats.", "note": "This is one small glass. Its step scatters from glass to glass by 0.6 to 1.2 V, depending on the layer, so only the mean of many is a prediction. A state's shares are as the DFT code divides it among the atoms, and another division would give other shares.", "zero_of_the_shifts": "The blank only adds HfO₂ to HfO₂, which should shift nothing, yet its vacuum step lies 0.26 ± 0.05 V from that of the stack with no layer, for an unknown cause. So the zero of these shifts is unsure by about that much, and those from the blank were mostly more negative than the measured ones. This layer's mean shift is negative from the blank and positive from the stack with no layer, so the calculation doesn't show which way it moves a threshold.", "threshold_shift_of_all_cells_V": {"mean": -0.082, "standard_error": 0.082, "cells": 128, "mean_from_the_stack_with_no_layer": 0.183}, "r2SCAN": {"vacuum_step_hafnia_less_silica_eV": -0.628, "slab_gap_eV": 3.667, "highest_filled_state_shares": {"Si": 0.0, "O": 0.94, "Hf": 0.06, "Al": 0.0, "Ac": 0.0}, "lowest_empty_state_shares": {"Si": 0.0, "O": 0.39, "Hf": 0.61, "Al": 0.0, "Ac": 0.0}, "threshold_shift_V": -0.532, "largest_force_left_eV_per_angstrom": 0.253, "dopants": {"Ac": {"effective_coordination_number": 8.07, "oxygen_bond_angstrom": 2.647, "share_of_its_oxygens_on_Si": 0.37, "share_of_its_oxygens_on_Hf": 0.53}, "Al": {"effective_coordination_number": 3.92, "oxygen_bond_angstrom": 1.769, "share_of_its_oxygens_on_Si": 0.3, "share_of_its_oxygens_on_Hf": 0.65}}, "Si_O_Si_bridges": 40, "oxygens_on_one_Si": 15, "O_O_bonds": 0}, "structure_from_the_learned_potentials": {"cell_angstrom": [10.5, 10.5, 29.0], "elements": "Si Si O O Si O Si O Si Si O O O O O O Si O O Si O O Si O O O O O Si O O O O Si O O Si Si O O Si O Si Si O O Si Si O O O O O O Si O O O O O O O Si O O Si O Si Si O O Si O O O O O O Hf O Hf O O O Hf O O O O O O O Hf O O Hf O O O Hf O Hf Hf Hf Hf O Hf O Hf Hf O Hf O O O O O Hf O O Hf Hf O O Hf Hf O O O O O O O O O Hf Hf O O O Hf O Hf Hf O Al Ac O O O O O O Al O Al Al Al O Al O O Ac O", "tags": "01010000111000011101111001001111111001100001110001010110001110011110111022211112211121111122122211112122122121122121211221212111121112221121111211111111111111111111", "positions_angstrom": [[4.026, 0.804, 6.102], [6.165, 5.815, 17.455], [7.85, 9.579, 5.256], [7.845, 6.158, 9.905], [6.425, 9.243, 6.014], [7.815, 1.216, 8.47], [9.622, 6.257, 5.931], [5.628, 2.714, 8.749], [6.404, 9.223, 10.349], [2.357, 2.857, 10.74], [1.684, 5.822, 12.224], [0.784, 2.546, 5.411], [5.471, 4.987, 5.462], [0.204, 5.222, 5.231], [9.85, 6.064, 7.55], [5.914, 7.857, 9.571], [6.507, 1.552, 9.456], [2.191, 9.797, 9.426], [6.724, 6.075, 7.523], [6.485, 6.426, 9.084], [9.881, 4.216, 9.187], [3.505, 3.884, 10.161], [9.896, 3.402, 10.544], [9.876, 7.841, 5.584], [8.093, 5.905, 5.422], [6.262, 9.068, 11.937], [2.8, 4.302, 5.35], [1.184, 4.244, 7.424], [8.345, 5.934, 11.41], [5.735, 0.15, 9.829], [1.242, 6.09, 9.572], [2.159, 1.846, 9.486], [6.13, 4.126, 12.552], [4.678, 4.006, 9.035], [5.453, 5.293, 9.671], [3.598, 0.368, 7.635], [8.024, 10.09, 8.379], [0.891, 6.662, 11.096], [9.022, 10.088, 12.391], [4.524, 2.376, 5.946], [1.084, 0.961, 5.714], [5.212, 10.276, 5.629], [9.383, 9.387, 5.826], [9.293, 1.145, 12.178], [9.852, 6.392, 11.504], [2.92, 2.564, 12.224], [1.238, 4.073, 5.812], [2.177, 0.593, 8.424], [4.113, 4.438, 7.603], [6.241, 9.586, 15.307], [6.049, 7.687, 5.615], [3.537, 7.826, 11.012], [2.629, 0.649, 5.233], [7.978, 9.426, 9.852], [7.252, 3.161, 12.104], [6.734, 9.429, 7.616], [9.28, 9.691, 7.431], [1.032, 0.646, 7.302], [6.882, 2.225, 10.856], [0.913, 3.536, 11.048], [1.007, 8.251, 11.109], [10.432, 10.447, 5.133], [4.257, 4.004, 6.045], [8.169, 2.127, 13.001], [2.718, 1.666, 17.433], [2.455, 9.02, 10.874], [9.464, 1.845, 10.689], [0.467, 5.274, 8.444], [2.552, 2.727, 13.821], [7.42, 6.584, 12.532], [2.64, 10.101, 12.057], [6.55, 6.152, 5.929], [5.582, 9.819, 23.056], [8.047, 8.4, 21.713], [3.032, 9.942, 23.169], [8.959, 3.897, 15.212], [1.187, 3.698, 14.075], [0.325, 1.16, 21.199], [4.124, 3.09, 16.587], [0.055, 9.97, 23.212], [9.883, 1.396, 22.859], [4.169, 9.872, 17.655], [0.243, 8.251, 21.079], [5.113, 4.8, 16.803], [9.65, 4.733, 22.726], [10.118, 5.065, 17.825], [7.906, 10.014, 19.781], [5.419, 7.088, 18.135], [7.33, 6.184, 16.387], [0.144, 4.844, 20.946], [3.143, 6.6, 23.096], [8.071, 4.548, 21.542], [10.053, 2.324, 14.777], [0.647, 3.059, 23.005], [8.516, 6.426, 23.187], [6.803, 10.004, 21.486], [2.203, 10.056, 19.45], [9.983, 10.32, 18.361], [5.588, 4.669, 21.036], [9.187, 5.578, 16.11], [5.611, 1.344, 21.25], [1.644, 6.36, 17.638], [4.286, 8.282, 22.607], [1.976, 3.055, 21.48], [4.181, 8.262, 19.175], [2.799, 8.309, 21.193], [1.688, 10.006, 21.562], [0.299, 6.194, 15.179], [4.338, 1.096, 22.86], [8.629, 1.208, 18.99], [2.508, 6.735, 19.348], [9.708, 8.075, 22.764], [0.456, 6.485, 23.068], [5.445, 7.728, 20.844], [2.877, 4.847, 21.252], [7.54, 2.8, 19.918], [5.864, 1.786, 23.867], [3.713, 0.989, 19.266], [8.105, 8.456, 17.546], [8.734, 3.005, 23.568], [7.012, 6.374, 21.669], [9.203, 8.422, 19.136], [8.122, 0.916, 22.138], [9.279, 0.396, 15.096], [4.406, 4.983, 22.761], [6.807, 8.245, 13.652], [0.327, 1.933, 16.505], [4.869, 9.945, 20.094], [2.921, 6.31, 14.301], [3.562, 3.06, 22.93], [7.626, 1.064, 17.364], [0.238, 7.767, 17.944], [2.262, 4.446, 17.148], [5.635, 6.812, 23.043], [2.816, 1.191, 21.338], [1.77, 6.51, 21.498], [8.886, 4.546, 19.557], [3.682, 3.521, 14.614], [6.094, 4.338, 23.547], [9.918, 2.836, 19.052], [1.143, 3.017, 17.942], [4.839, 2.685, 18.693], [7.932, 9.932, 16.299], [6.924, 2.853, 22.628], [3.543, 9.435, 14.913], [9.77, 9.592, 13.932], [1.41, 9.947, 16.993], [2.859, 7.601, 16.728], [0.113, 1.504, 12.999], [6.935, 4.854, 18.619], [2.204, 2.708, 19.564], [2.264, 1.277, 14.451], [5.207, 7.31, 14.252], [3.67, 7.614, 15.144], [8.603, 4.184, 11.491], [5.987, 3.622, 19.591], [4.741, 10.318, 15.997], [1.412, 5.524, 14.002], [8.509, 6.585, 19.924], [2.332, 10.168, 13.743], [8.57, 8.474, 14.615], [0.918, 9.318, 14.337], [4.356, 5.938, 12.268], [5.024, 1.502, 15.951]]}, "structure_after_r2SCAN": {"cell_angstrom": [10.5, 10.5, 29.0], "elements": "Si Si O O Si O Si O Si Si O O O O O O Si O O Si O O Si O O O O O Si O O O O Si O O Si Si O O Si O Si Si O O Si Si O O O O O O Si O O O O O O O Si O O Si O Si Si O O Si O O O O O O Hf O Hf O O O Hf O O O O O O O Hf O O Hf O O O Hf O Hf Hf Hf Hf O Hf O Hf Hf O Hf O O O O O Hf O O Hf Hf O O Hf Hf O O O O O O O O O Hf Hf O O O Hf O Hf Hf O Al Ac O O O O O O Al O Al Al Al O Al O O Ac O", "tags": "01010000111000011101111001001111111001100001110001010110001110011110111022211112211121111122122211112122122121122121211221212111121112221121111211111111111111111111", "positions_angstrom": [[4.026, 0.804, 6.102], [6.612, 6.339, 16.908], [7.85, 9.579, 5.256], [7.952, 6.091, 9.908], [6.425, 9.243, 6.014], [7.815, 1.216, 8.47], [9.622, 6.257, 5.931], [5.628, 2.714, 8.749], [6.57, 9.214, 10.44], [2.419, 2.903, 10.667], [1.981, 5.792, 12.07], [0.784, 2.546, 5.411], [5.471, 4.987, 5.462], [0.204, 5.222, 5.231], [9.85, 6.064, 7.55], [6.078, 7.839, 9.655], [6.544, 1.573, 9.481], [2.154, 9.752, 9.34], [6.724, 6.075, 7.523], [6.592, 6.414, 9.103], [9.883, 4.233, 9.17], [3.556, 3.93, 10.114], [9.986, 3.415, 10.519], [9.876, 7.841, 5.584], [8.093, 5.905, 5.422], [6.612, 9.036, 12.022], [2.8, 4.302, 5.35], [1.184, 4.244, 7.424], [8.552, 5.883, 11.384], [5.856, 0.146, 9.944], [1.342, 6.129, 9.463], [2.202, 1.846, 9.464], [6.328, 4.111, 12.661], [4.73, 4.033, 9.017], [5.545, 5.285, 9.669], [3.598, 0.368, 7.635], [8.024, 10.09, 8.379], [1.103, 6.651, 11.018], [9.633, 10.174, 12.276], [4.524, 2.376, 5.946], [1.084, 0.961, 5.714], [5.212, 10.276, 5.629], [9.383, 9.387, 5.826], [9.574, 1.246, 12.164], [10.07, 6.302, 11.386], [2.986, 2.608, 12.138], [1.238, 4.073, 5.812], [2.177, 0.593, 8.424], [4.113, 4.438, 7.603], [6.735, 9.744, 15.08], [6.049, 7.687, 5.615], [3.696, 7.899, 10.923], [2.629, 0.649, 5.233], [8.096, 9.428, 9.84], [7.394, 3.12, 12.139], [6.734, 9.429, 7.616], [9.28, 9.691, 7.431], [1.032, 0.646, 7.302], [6.981, 2.322, 10.817], [1.01, 3.64, 10.94], [1.185, 8.24, 11.15], [10.432, 10.447, 5.133], [4.257, 4.004, 6.045], [8.278, 2.01, 12.972], [3.394, 2.161, 16.991], [2.587, 9.05, 10.776], [9.604, 1.855, 10.631], [0.467, 5.274, 8.444], [2.698, 2.885, 13.721], [7.706, 6.515, 12.562], [2.849, 10.28, 11.796], [6.55, 6.152, 5.929], [6.384, 10.347, 22.642], [8.849, 8.928, 21.299], [3.834, 10.471, 22.755], [9.157, 4.137, 15.219], [1.403, 3.86, 14.135], [1.178, 1.707, 20.822], [4.819, 3.421, 16.107], [0.857, 10.499, 22.798], [10.685, 1.924, 22.445], [4.873, 10.382, 17.3], [1.018, 8.776, 20.669], [5.639, 5.224, 16.301], [10.452, 5.262, 22.312], [10.646, 5.66, 17.4], [8.525, 10.702, 19.286], [5.889, 7.562, 17.659], [7.601, 6.815, 15.672], [0.942, 5.435, 20.527], [3.945, 7.128, 22.683], [8.873, 5.076, 21.128], [10.192, 2.496, 14.837], [1.449, 3.587, 22.592], [9.318, 6.954, 22.773], [7.605, 10.532, 21.072], [3.003, 10.541, 19.066], [10.785, 10.786, 18.314], [6.401, 5.16, 20.566], [9.443, 5.95, 15.777], [6.413, 1.872, 20.836], [2.189, 6.852, 17.407], [5.088, 8.811, 22.194], [2.778, 3.583, 21.066], [4.816, 8.811, 18.826], [3.601, 8.838, 20.779], [2.49, 10.534, 21.149], [0.26, 6.415, 14.507], [5.14, 1.624, 22.446], [9.458, 1.782, 18.389], [3.172, 7.228, 19.026], [10.51, 8.603, 22.35], [1.258, 7.014, 22.654], [6.202, 8.226, 20.416], [3.679, 5.376, 20.838], [8.315, 3.408, 19.26], [6.666, 2.315, 23.454], [4.507, 1.487, 18.874], [8.736, 8.811, 17.348], [9.536, 3.534, 23.154], [7.814, 6.903, 21.256], [9.886, 8.995, 18.919], [8.924, 1.444, 21.724], [10.072, 0.382, 14.965], [5.208, 5.512, 22.348], [7.187, 8.125, 13.732], [0.703, 2.286, 16.499], [5.602, 10.454, 19.735], [3.035, 6.581, 14.245], [4.365, 3.588, 22.517], [8.542, 1.518, 16.69], [0.841, 8.289, 17.706], [2.806, 4.989, 16.82], [6.437, 7.34, 22.63], [3.618, 1.72, 20.925], [2.572, 7.038, 21.085], [9.645, 5.09, 19.139], [3.919, 3.757, 14.293], [6.897, 4.867, 23.134], [10.766, 3.397, 18.844], [1.901, 3.47, 17.606], [5.638, 3.132, 18.18], [8.471, 10.118, 15.975], [7.726, 3.381, 22.214], [4.066, 9.783, 14.578], [10.361, 9.551, 13.752], [2.007, 10.422, 16.669], [3.335, 8.133, 16.495], [0.261, 1.968, 12.953], [7.611, 5.468, 17.96], [3.073, 3.234, 19.154], [2.513, 1.412, 14.35], [5.399, 7.441, 14.1], [3.892, 7.959, 14.843], [8.757, 4.149, 11.525], [6.74, 4.2, 19.032], [5.304, 10.661, 15.585], [1.641, 5.664, 13.831], [9.2, 7.085, 19.595], [2.762, 10.376, 13.492], [9.043, 8.636, 14.471], [1.526, 9.311, 14.114], [4.583, 5.951, 12.259], [5.674, 1.836, 15.412]]}, "run_times": ["melt and quench of 2 cells with the learned potential PET-MAD, 64 runs (164 atoms): 2,962 to 7,570 s each on 4 vCPUs (AMD EPYC).", "r²SCAN relaxation, 128 runs (164 atoms): 256 to 1,338 s each on 16 vCPUs (AMD EPYC, Intel Xeon).", "HSE06 single point, 4 runs (164 atoms): 573 to 1,251 s each on 16 vCPUs (AMD EPYC, Intel Xeon)."]}